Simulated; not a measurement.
{"formula": "W3CrB3", "space_group": "Cmcm", "property": "plasma frequency and Fermi velocity", "method": {"name": "r²SCAN", "program": "The DFT code and BoltzTraP2 26.3.1", "known_error": "In our tests on 28 metals, its plasma frequencies missed the measured ones by 13% in the median and were mostly too high, most of all in the magnets Fe and FeSn, at 1.7 and 2.6 times the measured."}, "notes": ["BoltzTraP2 interpolated the bands from 4626 irreducible k-points. The sums over the Fermi surface are at 300 K, without spin–orbit coupling. The plasma frequency is Drude's, unscreened. All electrons are taken to have one mean free path λ, which isn't calculated. Correlations that make electrons heavier are left out.", "The remaining notes are on the crystal's structure and ground state.", "r²SCAN puts the magnetic metals Cr, Fe and Co too low in energy beside many of their compounds, so one that has been made can seem unstable, most of all where that element is among its competing phases."], "values": {"plasma_frequency_eV": 4.35, "rms_fermi_velocity_1e5_m_per_s": 4.5, "resistivity_times_mean_free_path_1e-16_ohm_m2": 12.6, "lowest_plasma_frequency_eV": 4.3, "highest_plasma_frequency_eV": 4.44, "resistivity_times_mean_free_path_along_best_axis_1e-16_ohm_m2": 12.1, "resistivity_times_mean_free_path_along_worst_axis_1e-16_ohm_m2": 12.8}, "structure": {"cell": {"a": 3.101, "b": 8.592, "c": 11.014}, "sites": [["W", "4c", 0, 0.0068, 0.25], ["W", "8f", 0, 0.2951, 0.1077], ["Cr", "4a", 0, 0, 0], ["B", "4c", 0, 0.7149, 0.25], ["B", "8f", 0, 0.404, 0.6088]], "relaxed_in": "r²SCAN", "starting_structure": "a calculated one, made by putting other elements into a structure from the Materials Project or the Crystallography Open Database and relaxing it with the learned potential PET-OMat"}, "ground_state": {"method": "r²SCAN", "program": "dft", "energy_above_hull_meV_per_atom": 26, "magnetic_order": "none"}, "notes_on_the_results": {"notes": ["The plasma frequency is 4.44 eV along c, 4.31 along b and 4.30 along a, with a root mean square of 4.35. On their own k-mesh, these sums have 0.38 states per eV and atom at the Fermi level.", "The resistivity times λ is 12.1 × 10⁻¹⁶ Ω m² along c, 12.8 along b and 12.8 along a, with a harmonic mean of 12.6."]}, "run_times": {"this_property": ["r²SCAN single point with band energies, 13 runs (14 atoms, 300 k-points): from 10 s (bands at 96 k-points) to 28 s (bands at 1,156 k-points) on 16 vCPUs (AMD EPYC), summing to 4.5 min.", "BoltzTraP2, band interpolation and Boltzmann transport, 4 runs (14 atoms): from 4 s (8 bands, 96 irreducible k-points) to 17 s (10 bands, 1,656 irreducible k-points) on 4 vCPUs (AMD EPYC), summing to 32 s.", "BoltzTraP2, band interpolation and Boltzmann transport (14 atoms, 10 bands, 4,626 irreducible k-points): 74 s on 32 vCPUs (AMD EPYC).", "Together these used 1.9 vCPU-hours."]}}